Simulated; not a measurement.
{"formula": "Y8AsTe3S3", "space_group": "R-3m", "property": "Bader charges", "method": {"name": "r²SCAN+rVV10, with Bader's analysis of the density", "program": "our DFT code", "known_error": "In our tests on over 100 crystals, our DFT code's and VASP's mean charges of an element differed by 0.01 e in the median, and by about 0.3 e at most, in perchlorates, where our DFT code's match a calculation with all the electrons."}, "notes": ["Sites are numbered by element in the order of the structure's list, and are given only where an element's atoms differ by 0.05 e or more.", "A Bader charge is not an oxidation state: in a salt it's usually smaller, and in an alloy it also counts how the atoms share the space.", "Our own script averages the atoms' charges, and gives any maximum of the density on a bond between two like atoms of a non-metal or metalloid to those atoms.", "Electrons between the atoms, as in an electride, count as an atom's unless the density has a maximum there.", "The values leave out spin–orbit coupling."], "values": {"mean_charges_e": {"Y": 1.54, "As": -2.01, "Te": -1.54, "S": -1.9}, "charges_of_unlike_sites_e": {"Y1": 1.67, "Y2": 1.5}, "mean_basin_volumes_Å3": {"Y": 19.0, "As": 32.4, "Te": 40.1, "S": 28.3}}, "structure": {"cell": {"a": 8.09, "c": 20.624}, "sites": [["Y", "6c", 0, 0, 0.2661], ["Y", "18h", 0.1617, 0.8383, 0.5944], ["As", "3a", 0, 0, 0], ["Te", "9d", 0.5, 0, 0.5], ["S", "9e", 0.5, 0, 0]], "relaxed_in": "r²SCAN+rVV10", "starting_structure": "a calculated one from the Alexandria database"}, "ground_state": {"method": "r²SCAN+rVV10", "program": "our DFT code", "energy_above_hull_meV_per_atom": 58, "magnetic_order": "none"}, "run_times": {"this_property": ["Our DFT code, r²SCAN+rVV10 single point with Bader charges (15 atoms, 6×6×6 k-mesh): 13 s on 16 vCPUs (AMD EPYC)."]}}